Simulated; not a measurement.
{"formula": "Cu2HgSiTeS3", "space_group": "Cm", "property": "surface energy and band edges", "of": {"face": "(1 1 0)", "terminations": ["half a plane of Hg, with Te at 0.79 Å beneath it as cut", "half a plane of Hg, with S at 0.68 Å beneath it as cut"]}, "method": {"name": "r²SCAN on a slab, with HSE06 for the band edges that are marked so", "program": "dft", "known_error": "In our tests on ten faces, ionisation energies were on average 0.4 eV off in HSE06 and 0.8 in r²SCAN, and up to 1.1 and 1.7 too low (MgO), and seven faces' affinities 0.3 and 0.4 eV off on average, and up to 0.9 and 1.2; the surface energy is untested."}, "notes": ["The cut leaves half of one plane on each side, and a face that ends in a whole plane can have very different values.", "The cut breaks 4.4 Hg–S (2.55 to 2.68 Å), 3.0 Cu–S (2.33 Å), 3.0 Cu–Te (2.58 Å) and 1.5 Hg–Te (2.72 Å) bonds per nm², for the two new faces together.", "The slab's two sides differ, so its energy and stress are their means, and any pair of numbers is in the order of the terminations.", "The slab is bare and stoichiometric. A learned potential (PET-OMat) chose its cut and starting positions, from which r²SCAN relaxed it, with its middle held. A reconstruction may have been missed.", "The values leave out spin–orbit coupling.", "The remaining notes are on the crystal's structure and ground state.", "r²SCAN puts Cu's and Ag's filled d levels too high, so such a compound's gap is typically 0.6 to 1.1 eV too narrow, and can close."], "caution": "Some of these results are doubtful; see the notes after them.", "values": {"mean_surface_energy_J_per_m2": 0.32, "ionisation_energy_eV": [4.59, 5.04], "electron_affinity_eV": [4.06, 4.52], "ionisation_energy_hse06_eV": [5.01, 5.55], "electron_affinity_hse06_eV": [3.8, 4.34], "mean_tensile_surface_stress_averaged_over_directions_N_per_m": 0.5, "outer_atoms_move_out_from_slab_middle_A": [{"Hg": -0.67}, {"Hg": -1.03}]}, "structure": {"cell": {"a": 8.026, "b": 7.975, "c": 6.559, "beta": 125.86}, "sites": [["Cu", "4b", 0, 0.2242, 0], ["Hg", "2a", 0.4974, 0, 0.4831], ["Si", "2a", 0.9566, 0, 0.454], ["Te", "2a", 0.341, 0, 0.7563], ["S", "2a", 0.8876, 0, 0.7272], ["S", "4b", 0.348, 0.2834, 0.2122]], "relaxed_in": "r²SCAN", "starting_structure": "a calculated one from the Open Quantum Materials Database", "slab": {"atoms": 64, "thickness_A": 20.2, "surface_cell": {"a": 6.65, "b": 10.29, "gamma": 80.7}}}, "ground_state": {"method": "r²SCAN", "program": "dft", "energy_above_hull_meV_per_atom": 91, "magnetic_order": "none"}, "notes_on_the_results": {"notes": ["Relaxing moves Hg atoms by up to 1.5 Å, so the values are of a face that has rearranged, and may no longer end as it was cut."]}, "run_times": {"this_property": ["The learned potential PET-OMat, first guess at the structure, which DFT may not use (8 atoms): 11 s on 4 vCPUs (AMD EPYC).", "The learned potential PET-OMat, screening and relaxations of candidate slabs, 4 runs (at most 128 atoms): from 65 s (1 face) to 7.2 min (13 faces) on 16 vCPUs (AMD EPYC), summing to 12 min.", "r²SCAN single point, 25 runs: from 20 s (16 atoms, 105 k-points) to 5.9 min (80 atoms, 54 k-points, cell with vacuum) on 16 vCPUs (AMD EPYC), summing to 39 min.", "r²SCAN single point, 5 runs: from 18 s to 32 s (both of those: 8 atoms, 175 k-points) on 4 vCPUs (AMD EPYC), summing to 2.2 min.", "r²SCAN relaxation in a fixed cell, 7 runs (cell with vacuum): from 36 s (24 atoms, 16 k-points, 7 steps) to 6.7 min (80 atoms, 24 k-points, 7 steps) on 16 vCPUs (AMD EPYC), summing to 14 min.", "r²SCAN single point with band energies, 2 runs (cell with vacuum): 71 s (40 atoms, 25 k-points, bands at 20 k-points) and 1.7 min (64 atoms, 15 k-points, bands at 17 k-points) on 16 vCPUs (AMD EPYC).", "r²SCAN single point with band energies, 2 runs (8 atoms, bands at 1 k-point): 12 s (80 k-points) and 15 s (5×5×5 k-mesh) on 4 vCPUs (AMD EPYC).", "HSE06 single point with band energies (8 atoms, 80 k-points, bands at 2 k-points): 18 s on 16 vCPUs (AMD EPYC).", "HSE06 single point, 3 runs (cell with vacuum): from 69 s (24 atoms, 9 k-points) to 5.1 min (48 atoms, 8 k-points) on 16 vCPUs (AMD EPYC), summing to 8.9 min.", "Together these used 21 vCPU-hours.", "These runs were for 6 cuts of its faces together."]}}